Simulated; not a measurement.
{"formula": "YVO3", "space_group": "Pnma", "property": "core-level shift in X-ray photoemission", "of": {"line": "Y 3d", "reference": "yttrium, in space group 194"}, "method": {"name": "r²SCAN without a U or spin–orbit coupling, with a core electron taken out of one atom in a supercell of 80 atoms, and the valence electrons relaxed (ΔSCF). Our own script subtracts the reference crystal's result", "program": "VASP 6.6.1, with our DFT code and pydefect 0.10.1 for a charged supercell's images", "known_error": "Our only tests on magnets were ten lines of Fe, Co, Ni, NiO, Co₃Sn₂S₂, CuBi₂O₄ and VN (to which r²SCAN gives moments), of which divalent Cu's lay 1.5 eV below the measured one, and the others from 0.7 below to 0.4 above, while in ionic oxides without moments most lines were about 1 eV too high."}, "notes": ["The hole leaves the supercell charged. The screening part includes a correction of +0.36 eV for its periodic images, with the electrons' permittivity of 5.7 to 6.3 that our DFT code gives in PBEsol+U.", "Counted from the valence band's top, as the known error's measurements of such crystals are too, a shift tells as much of that top as of the atom's charge. Counted from the Fermi level, as most spectra are, the line would lie higher by up to that top's real distance from the conduction band. The top is r²SCAN's, whose error differs between kinds of state, so a small shift between two crystals with unlike tops may be the functional's.", "A positive shift is a higher binding energy than the reference's. The initial-state part is from the level's depth in the ground state, and the screening part is positive where the hole is screened less well than in the reference. Satellites, vibrations and surfaces are left out.", "The level's depth is from the crystal's own cell, and the screening part from two runs of the supercell with the same settings, with the hole and without. There the hole's atom is a species of its own, and the others may have softer PAW files.", "The reference was calculated at its measured structure.", "The remaining notes are on the crystal's structure and ground state.", "In our tests on oxides, the gap in r²SCAN with a U missed measured ones by 0.5 eV on average, and was about as often too wide as too narrow.", "r²SCAN+U can choose the wrong magnetic order, or give one to a crystal that really has none."], "structure": {"cell": {"a": 5.683, "b": 7.534, "c": 5.273}, "sites": [["Y", "4c", 0.0711, 0.25, 0.4808], ["V", "4a", 0, 0, 0], ["O", "4c", 0.4559, 0.25, 0.6141], ["O", "8d", 0.189, 0.5567, 0.695]], "relaxed_in": "r²SCAN+U (U = 1 eV on V)", "starting_structure": "a measured one from the Crystallography Open Database"}, "values": {"binding_energy_from_the_valence_band_top_eV": 157.45, "binding_energy_shift_eV": 1.65, "initial_state_part_eV": -0.33, "screening_part_eV": 1.98, "counted_from": "the valence band's top", "reference_counted_from": "the Fermi level"}, "ground_state": {"method": "r²SCAN+U", "program": "our DFT code", "energy_above_hull_meV_per_atom": 0, "magnetic_order": "ferromagnetic"}, "notes_on_the_results": {"notes": ["The spins were started in the crystal's ferromagnetic order, but without its U. The reference, yttrium, is calculated with no moments allowed, so any shift includes what the moments themselves do."]}, "run_times": {"this_property": ["Our DFT code, PBEsol+U DFPT permittivity and Born charges with their ground state (20 atoms, 144 k-points, 576-point k-mesh for the field's response in a reduced basis, spin-polarised): 5.5 min on 16 vCPUs (AMD EPYC).", "pydefect, image-charge correction: 1 s on 4 vCPUs (Intel Xeon).", "Its runs, timed or not, include those on its reference."]}}